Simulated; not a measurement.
{"formula": "ZnBeTe2", "space_group": "Pmn2_1", "property": "point defect", "of": {"defect": "interstitial Be"}, "method": {"name": "HSE06 supercell at one k-point, with the atoms held where r²SCAN+rVV10 left them after a search in PBEsol, and corrected for its size", "program": "VASP 6.6.1, with our DFT code for the band gap and the permittivities, and pydefect 0.10.1 for the correction"}, "notes": ["Charges from +2 to −2 were calculated, in a supercell of 48 atoms whose images lie 10.2 Å apart. There, at one mean-value k-point, away from Γ, VASP relaxed eleven defect structures with PBEsol, and then, with r²SCAN+rVV10, the best at each charge that the defect held. A relaxation stops, often at its first step in the second functional, once it is predicted to gain under 4 meV more in the first or 8 meV in the second, and that gain is counted. One that runs out of steps may have up to 50 meV left. The size correction (after Kumagai and Oba) uses a static permittivity of 9.2 to 9.4 by axis.", "Each charge's spin was chosen at a k-point that splits degenerate levels, and in PBEsol unless another came close there, so a higher one may be the true one. Only its likeliest places were calculated, so a lower one may have been missed. Only the nearest neighbours are listed, so longer bonds may be left out.", "The remaining notes are on the crystal's structure and ground state.", "The gap in r²SCAN+rVV10 is typically 20 to 30% too narrow, by our tests.", "With spin–orbit coupling a gap in r²SCAN+rVV10 is usually too narrow, so it needn't be nearer the real one than the gap without."], "caution": "Some of these results are doubtful; see the notes after them.", "structure": {"cell": {"a": 4.134, "b": 8.298, "c": 5.859}, "sites": [["Zn", "2a", 0, 0.1342, 0], ["Be", "2a", 0, 0.6169, 0.0014], ["Te", "2a", 0, 0.3887, 0.2672], ["Te", "2a", 0, 0.8625, 0.229]], "relaxed_in": "r²SCAN+rVV10", "starting_structure": "a calculated one from the Alexandria database"}, "values": {"host_band_gap_eV": 2.63, "stable_charges": [2, 0, -1, -2], "further_charges_may_be_stable": true, "transition_levels": [{"charges": "+2/0", "above_valence_band_eV": 1.43, "below_conduction_band_eV": 1.19}, {"charges": "0/-1", "above_valence_band_eV": 2.19, "below_conduction_band_eV": 0.44}, {"charges": "-1/-2", "above_valence_band_eV": 2.56, "below_conduction_band_eV": 0.07}]}, "ground_state": {"method": "r²SCAN+rVV10", "program": "our DFT code", "energy_above_hull_meV_per_atom": 13, "magnetic_order": "none"}, "notes_on_the_results": {"notes": ["VASP then ran HSE06 on five of the defect's structures and on the perfect cell, with the atoms held. Those are the states that were stable in r²SCAN or might become so, and the hybrid hasn't tested any other charge. The valence-band top is the perfect cell's highest level, moved by r²SCAN's step from its k-point to the true top, and the gap of 2.6 eV is HSE06's by our DFT code. These values leave out spin–orbit coupling, which narrows the ground state's gap by 0.25 eV.", "As the Fermi level rises through the gap, the defect's charge goes from +2 to 0, then −1, then −2. (+2/0) lies 1.43 eV above the valence-band top and 1.19 eV below the conduction-band bottom. It takes more than one electron at once, but there the charge +1 lies 0.01 eV higher, so near that a negative U isn't shown. (0/−1) lies 2.19 eV above the valence-band top and 0.44 eV below the conduction-band bottom. (−1/−2) lies 2.56 eV above the valence-band top and 0.07 eV below the conduction-band bottom.", "Counting from the valence-band top, the study from r²SCAN+rVV10's energies, in the same gap, has (+2/+1) at 1.30 eV; (+1/0) at 1.41 eV; (0/−1) at 2.08 eV; (−1/−2) at 2.56 eV.", "At a charge of +2, it has 4 Te at 2.50 to 2.61 Å and 3 Zn at 2.96 to 3.01 Å. At a charge of 0, it has 3 Zn at 2.21 to 2.29 Å and 3 Te at 2.49 to 2.61 Å, and 2 Zn atoms have moved 0.7 to 0.8 Å towards it. At a charge of −1, with one unpaired electron and 60% of the atoms' spin on two Be and one Te, it has 1 Be at 2.12 Å, 2 Zn at 2.18 to 2.29 Å and 2 Te at 2.33 to 2.43 Å, and one Zn atom has moved 1.5 Å towards it. At a charge of −2, it has 1 Be at 2.05 Å, 2 Zn at 2.16 to 2.19 Å and 2 Te at 2.33 to 2.45 Å, and one Zn atom has moved 1.6 Å towards it.", "That near the conduction-band bottom, and at so high a charge, (−1/−2) may not lie in the gap at all, given the error of the correction for the cell's size. At a charge of −1 or −2 the defect has more electrons than its kind usually holds. The extra electrons may be trapped on the host's atoms beside it, and no run shows whether they would be lower if trapped far away.", "HSE06 often makes so wide a gap too narrow, by a few tenths of an eV or, in the widest, by over 2 eV, so levels may lie further from one edge or both than is given, and one just inside the true gap may be missed."], "on_the_method": {"known_error": "This sort of defect wasn't checked systematically, but donors' levels deeper than 0.1 eV were 0.3 eV from measured ones on average, and anion vacancies' 0.5 eV."}}, "run_times": {"this_property": ["Our DFT code, r²SCAN single point, 2 runs (8 atoms): 7 s (48 k-points) and 15 s (210 k-points) on 4 vCPUs (AMD EPYC).", "Our DFT code, r²SCAN single point with band energies, 2 runs (8 atoms, 48 k-points): 13 s (bands at 18 k-points) and 26 s (bands at 87 k-points) on 4 vCPUs (AMD EPYC).", "Our DFT code, HSE06 single point with band energies (8 atoms, 64 k-points, bands at 1 k-point): 46 s on 16 vCPUs (Intel Xeon).", "Our DFT code, r²SCAN single point with band energies (8 atoms, 108 k-points, bands at 4 k-points): 11 s on 4 vCPUs (Intel Xeon).", "Our DFT code, r²SCAN DFPT Γ-point phonons, permittivity and Born charges with their ground state (8 atoms, 80 k-points, 350-point k-mesh for the density and further k-points of its own for the field's response): 74 s on 16 vCPUs (Intel Xeon).", "pydefect, finite-size charge corrections, 17 runs: 1 to 3 s each on 4 vCPUs (AMD EPYC), summing to 41 s.", "Its runs, timed or not, include those on the perfect crystal, and the semilocal search for the defect's structures."]}}